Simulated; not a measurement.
{"formula": "Sr5P8", "space_group": "C2/m", "property": "point defect", "of": {"defect": "P vacancy", "site": ["P", "4i", 0.4481, 0, 0.3393]}, "method": {"name": "DD-RSH-CAM supercell at one k-point, with the atoms held where r²SCAN+rVV10 left them after a search in PBEsol, and corrected for its size", "program": "VASP 6.6.1, with our DFT code for the band gap and the permittivities, and pydefect 0.10.1 for the correction"}, "notes": ["Charges from +3 to −1 were calculated, in a supercell of 52 atoms whose images lie 11.4 Å apart. There, at one mean-value k-point, away from Γ, VASP relaxed 21 defect structures with PBEsol, and then, with r²SCAN+rVV10, the best at each charge that the defect held. A relaxation stops, often at its first step in the second functional, once it is predicted to gain under 4 meV more in the first or 8 meV in the second, and that gain is counted. One that runs out of steps may have up to 50 meV left. The size correction (after Kumagai and Oba) uses a static permittivity of 14 to 23 by axis. Of three sites it is on the one that is lowest at a charge of +1, by 0.01 and 0.31 eV in PBEsol. Its other charges were started only there, and on another site its levels may differ.", "The remaining notes are on the crystal's structure and ground state.", "The gap in r²SCAN+rVV10 is typically 20 to 30% too narrow, by our tests."], "caution": "Some of these results are doubtful; see the notes after them.", "values": {"host_band_gap_eV": 1.99, "stable_charges": [2, 1, -1], "further_charges_may_be_stable": true, "transition_levels": [{"charges": "+2/+1", "above_valence_band_eV": 0.05, "below_conduction_band_eV": 1.94}, {"charges": "+1/-1", "above_valence_band_eV": 1.88, "below_conduction_band_eV": 0.1}]}, "structure": {"cell": {"a": 7.219, "b": 12.406, "c": 7.826, "beta": 108.19}, "sites": [["Sr", "2a", 0, 0, 0], ["Sr", "4g", 0, 0.3234, 0], ["Sr", "4h", 0, 0.1651, 0.5], ["P", "4i", 0.2891, 0, 0.7391], ["P", "4i", 0.4481, 0, 0.3393], ["P", "8j", 0.2245, 0.3527, 0.7352]], "relaxed_in": "r²SCAN+rVV10", "starting_structure": "a calculated one, made by putting other elements into a structure from the Materials Project or the Crystallography Open Database and relaxing it with the learned potential PET-OMat"}, "ground_state": {"method": "r²SCAN+rVV10", "program": "our DFT code", "energy_above_hull_meV_per_atom": 5, "magnetic_order": "none"}, "notes_on_the_results": {"notes": ["VASP then ran DD-RSH-CAM on six of the defect's structures and on the perfect cell, with the atoms held. Those are the states that were stable in r²SCAN or might become so, and the hybrid hasn't tested any other charge. The valence-band top is the perfect cell's highest level, moved by r²SCAN's step from its k-point to the true top, and the gap of 2.0 eV is DD-RSH-CAM's by our DFT code. DD-RSH-CAM's share of exact exchange falls from 100% at short range to 13% at long range, which is the inverse of the crystal's electronic permittivity, and is half way between at 0.4 Å.", "As the Fermi level rises through the gap, the defect's charge goes from +2 to +1, then −1. (+2/+1) lies 0.05 eV above the valence-band top and 1.94 eV below the conduction-band bottom. (+1/−1) lies 1.88 eV above the valence-band top and 0.10 eV below the conduction-band bottom. It takes more than one electron at once, but there the charge 0 lies 0.07 eV higher, so near that a negative U isn't shown.", "Counting from the valence-band top, the study from r²SCAN+rVV10's energies, in HSE06's gap of 1.9 eV, has (+1/0) at 1.71 eV; (0/−1) at 1.85 eV. That puts (+1/0) 0.15 eV and (0/−1) 0.01 eV below HSE06's conduction-band bottom. That study's energy at a charge of 0 isn't plain r²SCAN's, whose self-interaction tends to spread a carrier. The trapped electron's energy is taken from its orbital, as calculated in the same structure without that carrier. Not all of that study's levels are settled.", "At a charge of +1, one P atom nearby moves 2.1 Å, into the empty site (so that the vacancy is then on that atom's site), and then has 3 P at 2.20 to 2.36 Å. At a charge of +2, with one unpaired electron and 68% of the atoms' spin on three P, one P atom nearby moves 2.4 Å, into the empty site (so that the vacancy is then on that atom's site), and then has 3 P at 2.15 to 2.36 Å. At a charge of −1, one P atom nearby moves 1.9 Å, into the empty site (so that the vacancy is then on that atom's site), and then has 2 P at 2.23 Å.", "That near the valence-band top, and at so high a charge, (+2/+1) may not lie in the gap at all, given the error of the correction for the cell's size.", "At a charge of +1, +2 and −1 the vacancy has moved from the site that is named to a neighbouring one, which may be of another kind. Only the nearest neighbours are listed, so longer bonds may be left out.", "The level (+1/−1) lies so near the conduction-band bottom that the charge −1 may not be stable."], "on_the_method": {"known_error": "This sort of defect wasn't checked systematically, but donors' levels deeper than 0.1 eV were 0.4 eV from measured ones on average, and anion vacancies' 0.2 eV."}}, "run_times": {"this_property": ["Our DFT code, r²SCAN DFPT permittivity and Born charges with their ground state (13 atoms, 84 k-points, further k-points of its own for the field's response): 5 s on one H100 GPU.", "Our DFT code, RPA@r²SCAN dielectric matrix at one q-point with its ground state (13 atoms, 3 k-points, 1,389 empty bands, 150 eV screening cutoff): 43 s on 16 vCPUs (Intel Xeon).", "Our DFT code, DD-RSH-CAM single point (13 atoms, 48 k-points): 1.8 min on 16 vCPUs (Intel Xeon).", "Our DFT code, DD-RSH-CAM's screened stand-in single point with band energies (13 atoms, 48 k-points, bands at 6 k-points): 2.9 min on 16 vCPUs (Intel Xeon).", "Our DFT code, r²SCAN single point, 2 runs (13 atoms): 5 s (30 k-points) and 23 s (120 k-points) on 4 vCPUs (AMD EPYC).", "Our DFT code, r²SCAN single point with band energies, 2 runs (13 atoms, 30 k-points): 6 s (bands at 46 k-points) and 10 s (bands at 78 k-points) on 16 vCPUs (AMD EPYC).", "Our DFT code, r²SCAN single point with band energies, 2 runs (13 atoms, 30 k-points): 13 s (bands at 10 k-points) and 14 s (bands at 30 k-points) on 4 vCPUs (AMD EPYC).", "Our DFT code, HSE06 single point with band energies (13 atoms, 48 k-points, bands at 6 k-points): 2.8 min on 16 vCPUs (AMD EPYC).", "Our DFT code, r²SCAN single point with band energies (13 atoms, 63 k-points, bands at 4 k-points): 12 s on 4 vCPUs (Intel Xeon).", "Our DFT code, r²SCAN DFPT Γ-point phonons, permittivity and Born charges with their ground state (13 atoms, 84 k-points, further k-points of its own for the field's response): 74 s on 16 vCPUs (AMD EPYC).", "pydefect, finite-size charge corrections, 31 runs: 2 to 3 s each on 4 vCPUs, summing to 63 s.", "Its runs, timed or not, include those on the perfect crystal, and the semilocal search for the defect's structures."]}}